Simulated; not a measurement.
{"formula": "C16H18RuS2", "space_group": "P-1", "property": "band gap", "method": {"name": "HSE06, without phonons or spin–orbit coupling, but for the values that name the coupling", "program": "dft", "known_error": ""}, "notes": ["If this gap lies between the filled and the empty d levels of Ru, excitations within that shell can absorb light far below it.", "Coordinates of k are in the reciprocal axes of the conventional cell."], "values": {"band_gap_eV": 2.91, "gap_type": "indirect", "valence_top_at": "zone-boundary point k = (0, 0.5, 0.5)", "conduction_bottom_at": "Γ", "least_direct_gap_eV": 2.94, "least_direct_gap_at": "Γ", "band_gap_with_spin_orbit_eV": 2.91}, "structure": {"cell": {"a": 8.05, "b": 9.519, "c": 10.113, "alpha": 65.75, "beta": 83.82, "gamma": 76.96}, "sites": [["Ru", "2i", 0.086, 0.3922, 0.3889], ["C", "2i", 0.0188, 0.6815, 0.7608], ["C", "2i", 0.0416, 0.5137, 0.8233], ["C", "2i", 0.0564, 0.8353, 0.2958], ["C", "2i", 0.0766, 0.9639, 0.1665], ["C", "2i", 0.1022, 0.5548, 0.1579], ["C", "2i", 0.1438, 0.2249, 0.2837], ["C", "2i", 0.2014, 0.7184, 0.3545], ["C", "2i", 0.2144, 0.4115, 0.8638], ["C", "2i", 0.2369, 0.9798, 0.1035], ["C", "2i", 0.2659, 0.4578, 0.2028], ["C", "2i", 0.2911, 0.2923, 0.2629], ["C", "2i", 0.3628, 0.737, 0.2934], ["C", "2i", 0.3814, 0.869, 0.1687], ["C", "2i", 0.4275, 0.7871, 0.8392], ["C", "2i", 0.4444, 0.7804, 0.5905], ["C", "2i", 0.4664, 0.1901, 0.3006], ["H", "2i", 0.0347, 0.9476, 0.8838], ["H", "2i", 0.0864, 0.6815, 0.117], ["H", "2i", 0.1281, 0.7363, 0.7408], ["H", "2i", 0.157, 0.0985, 0.3391], ["H", "2i", 0.2258, 0.3574, 0.9817], ["H", "2i", 0.234, 0.3188, 0.8231], ["H", "2i", 0.2483, 0.0806, 0.0035], ["H", "2i", 0.3147, 0.4789, 0.8181], ["H", "2i", 0.3054, 0.8699, 0.8146], ["H", "2i", 0.3197, 0.8593, 0.5642], ["H", "2i", 0.3721, 0.5141, 0.1938], ["H", "2i", 0.4036, 0.6672, 0.8916], ["H", "2i", 0.4244, 0.6596, 0.6322], ["H", "2i", 0.4502, 0.0678, 0.3494], ["H", "2i", 0.4737, 0.6478, 0.3445], ["H", "2i", 0.4805, 0.1996, 0.5097], ["H", "2i", 0.5075, 0.8847, 0.1234], ["H", "2i", 0.4919, 0.8083, 0.9168], ["S", "2i", 0.144, 0.1803, 0.6203], ["S", "2i", 0.1773, 0.5397, 0.5015]], "relaxed_in": "r²SCAN+rVV10", "starting_structure": "a measured one from the Crystallography Open Database"}, "ground_state": {"method": "r²SCAN+rVV10", "program": "dft", "energy_above_hull_meV_per_atom": 157, "band_gap_eV": 2.03, "magnetic_order": "none"}, "notes_on_the_results": {"notes": ["Spin–orbit coupling doesn't change the gap in r²SCAN on this structure, and so is taken not to change HSE06's.", "The remaining notes are on the crystal's structure and ground state.", "Its volume ends 6% smaller than in the measured structure from which it began. The calculation leaves out thermal and zero-point expansion."]}, "run_times": {"this_property": ["HSE06 single point with band energies (74 atoms, 18 k-points, bands at 6 k-points): 1.9 min on 32 vCPUs (Intel Xeon).", "r²SCAN single point, 2 runs (74 atoms): 23 s (18 k-points) and 41 s (60 k-points) on 16 vCPUs (Intel Xeon).", "r²SCAN single point with band energies, 2 runs (74 atoms, 18 k-points): 21 s (bands at 14 k-points) and 34 s (bands at 68 k-points) on 16 vCPUs (Intel Xeon).", "r²SCAN+SOC single point with band energies (74 atoms, 18 k-points, with a search for the band edges over many further k-points): 38 s on 16 vCPUs (Intel Xeon).", "Together these used 1.7 vCPU-hours.", "Of these, the runs added for a study of the band edges with spin–orbit coupling (methods run: r²SCAN, r²SCAN+SOC) used 42 vCPU-minutes.", "A calculation may also rest on runs that weren't added for it."]}}